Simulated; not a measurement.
{"formula": "Cu2ZnSnS4", "space_group": "I-42m", "property": "point defect", "of": {"defect": "Al on Zn's site"}, "method": {"name": "r²SCAN supercell at one k-point, searched from several starting structures in PBEsol, corrected for its size, and set against HSE06's band edges", "program": "VASP 6.6.1, with our DFT code for the band edges and the permittivity, and pydefect 0.10.1 for the correction", "known_error": "Twenty donors' levels were 0.15 eV from measured ones on average, but the seven deeper than 0.1 eV were 0.4 off and the worst 1.4; formation energies were 0.5 eV off for Schottky and Frenkel pairs, nearly all in halides, and a like calculation of neutral oxygen vacancies was 0.8 eV off."}, "notes": ["Charges from +1 to −1 were calculated, in a supercell of 48 atoms whose images lie 10.1 Å apart. There, at one mean-value k-point, away from Γ, VASP relaxed eight defect structures with PBEsol, and then, with r²SCAN, the best at each charge that the defect held. A relaxation stops, often at its first step in the second functional, once it is predicted to gain under 4 meV more in the first or 8 meV in the second, and that gain is counted. One that runs out of steps may have up to 50 meV left. The size correction (after Kumagai and Oba) uses a static permittivity of 10.5 to 11.2 by axis, from our DFT code's perturbation theory with r²SCAN. That functional gives this crystal a direct gap of only 0.33 eV, so the permittivity is a rough one, from a coarse k-mesh that avoids the points of high symmetry.", "Only the nearest neighbours are listed, so longer bonds may be left out.", "The remaining notes are on the crystal's structure and ground state.", "r²SCAN puts Cu's and Ag's filled d levels too high, so such a compound's gap is typically 0.6 to 1.1 eV too narrow, and can close."], "caution": "Some of these results are doubtful; see the notes after them.", "values": {"host_band_gap_eV": 1.16, "stable_charges": [1, 0], "transition_levels": [{"charges": "+1/0", "above_valence_band_eV": 1.14, "below_conduction_band_eV": 0.02, "kind": "shallow donor"}], "formation_energy_with_fermi_level_at_valence_band_top_eV": {"+1": -0.16, "0": 0.98}, "formation_energy_with_fermi_level_in_mid_gap_eV": 0.42, "growth_for_these_energies": {"favours_the_defect": "most", "chemical_potentials_from_elements_at_0_K_eV": {"Al": -2.21, "Zn": -1.13}, "in_equilibrium_with": ["the phases into which the crystal would decompose, in its place", "solid SnS from the Materials Project", "solid Cu₃SnS₄ from Alexandria", "solid CuAlS₂ from the Materials Project"]}}, "structure": {"cell": {"a": 5.404, "c": 10.855}, "sites": [["Cu", "4d", 0, 0.5, 0.25], ["Zn", "2a", 0, 0, 0], ["Sn", "2b", 0, 0, 0.5], ["S", "8i", 0.2424, 0.2424, 0.1328]], "relaxed_in": "r²SCAN", "starting_structure": "a calculated one from the Materials Project"}, "ground_state": {"method": "r²SCAN", "program": "our DFT code", "energy_above_hull_meV_per_atom": 5, "magnetic_order": "none"}, "notes_on_the_results": {"notes": ["Aligned by the mean electrostatic potential, HSE06's valence-band top lies 0.68 eV below r²SCAN's, and its conduction-band bottom 0.12 eV above r²SCAN's, whose gap is 0.35 eV with the supercell's settings. These values leave out spin–orbit coupling, which hardly changes the ground state's gap. Unless it is said below, a deep level stays put while those edges move, so its depth changes by that edge's shift.", "The level (+1/0) is shallow: no deeper state of its electron was found by a search that began in PBEsol, and a hydrogen-like model with a calculated band mass of 0.15 free-electron masses binds it by roughly 0.016 eV.", "At a charge of +1, it has 4 S at 2.28 Å, where Zn had 4 S at 2.35 Å.", "These energies put the crystal 5 meV per atom above its competing phases of other formulas, which is within the functional's error, so it is taken as level with them, which narrows the chemical potentials' range or fixes them.", "With the Fermi level at the valence-band top, the formation energy is 2.62 eV at a charge of −1. By these runs that charge is never stable, and in a larger cell the defect may not keep it.", "With the Fermi level less than 0.16 eV above the valence-band top its energy is below zero, so it would form until it had pushed the Fermi level back.", "Another form of this crystal is 3 meV per atom lower, so this one may be unstable to a distortion that this supercell can't hold."]}, "run_times": {"this_property": ["Our DFT code, HSE06 single point with band energies (8 atoms, 5×5×5 k-mesh, bands at 1 k-point): 46 s on 16 vCPUs (AMD EPYC).", "Our DFT code, r²SCAN single point with band energies (8 atoms, 147 k-points, bands at 4 k-points): 7 s on 4 vCPUs (AMD EPYC).", "Our DFT code, r²SCAN DFPT permittivity and Born charges with their ground state (8 atoms, 75 k-points): 5.6 min on 4 vCPUs (AMD EPYC).", "Our DFT code, r²SCAN DFPT Γ-point phonons with their ground state (8 atoms, 75 k-points): 5.6 min on 16 vCPUs (AMD EPYC).", "pydefect, finite-size charge corrections, 11 runs: 2 to 4 s each on 4 vCPUs (AMD EPYC), summing to 26 s.", "Its runs, timed or not, include those on the perfect crystal, and any on an element, but not those behind its hull of competing phases."]}}